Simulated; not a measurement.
{"formula": "Nd2Ti2O7", "space_group": "P2_1", "property": "electric field gradients and quadrupole couplings", "method": {"name": "r²SCAN", "program": "our DFT code", "known_error": "In our tests on 74 crystals, 83 quadrupole couplings of various elements lay typically 10% from the measured ones, and within 25% four times in five, though small ones can be far off."}, "notes": ["The gradients are for atoms at rest. Vzz is the tensor's principal value of largest size. A coupling is the size of eQVzz/h, for the isotope's tabulated quadrupole moment Q (Stone, IAEA, INDC(NDS)-0833, 2021). A site's number counts its element's sites in the structure's order.", "Any hyperfine field from the 4f moments of Nd is left out.", "The remaining notes are on the crystal's structure and ground state.", "Nd is calculated as trivalent, with its 4f electrons held in the core, so their moment and levels are left out. Its PAW file is pslibrary's, regenerated with an added f projector that was set by agreement with VASP.", "The gap in r²SCAN is usually too narrow, but the 4f levels that are left out, above all Pr's and Tb's, can really lie inside a wide gap, and make the real one narrower still."], "caution": "Some of these results are doubtful; see the notes after them.", "values": {"sites": {"Nd1": {"Vzz_1e21_V_per_m2": null}, "Nd2": {"Vzz_1e21_V_per_m2": null}, "Nd3": {"Vzz_1e21_V_per_m2": null}, "Nd4": {"Vzz_1e21_V_per_m2": null}, "Ti1": {"Vzz_1e21_V_per_m2": -3.12, "asymmetry": 0.93, "Vzz_axis": "towards a neighbouring O", "isotope": "49Ti", "quadrupole_coupling_size_MHz": 18.6, "highest_NQR_line_MHz": 3.62}, "Ti2": {"Vzz_1e21_V_per_m2": -4.44, "asymmetry": 0.95, "Vzz_axis": "towards a neighbouring O", "isotope": "49Ti", "quadrupole_coupling_size_MHz": 26.5, "highest_NQR_line_MHz": 5.13}, "Ti3": {"Vzz_1e21_V_per_m2": -2.43, "asymmetry": 0.99, "isotope": "49Ti", "quadrupole_coupling_size_MHz": 14.5, "highest_NQR_line_MHz": 2.78}, "Ti4": {"Vzz_1e21_V_per_m2": -3.67, "asymmetry": 0.87, "Vzz_axis": "towards a neighbouring O", "isotope": "49Ti", "quadrupole_coupling_size_MHz": 21.9, "highest_NQR_line_MHz": 4.32}, "O1": {"Vzz_1e21_V_per_m2": 2.05, "asymmetry": 0.4, "isotope": "17O", "quadrupole_coupling_size_MHz": 1.27, "highest_NQR_line_MHz": 0.369}, "O2": {"Vzz_1e21_V_per_m2": -2.03, "asymmetry": 0.67, "isotope": "17O", "quadrupole_coupling_size_MHz": 1.25, "highest_NQR_line_MHz": 0.35}, "O3": {"Vzz_1e21_V_per_m2": -0.6, "asymmetry": 0.65, "isotope": "17O", "quadrupole_coupling_size_MHz": 0.369, "highest_NQR_line_MHz": 0.103}, "O4": {"Vzz_1e21_V_per_m2": 1.04, "asymmetry": 0.79, "isotope": "17O", "quadrupole_coupling_size_MHz": 0.641, "highest_NQR_line_MHz": 0.175}, "O5": {"Vzz_1e21_V_per_m2": 0.68, "asymmetry": 0.35, "isotope": "17O", "quadrupole_coupling_size_MHz": 0.419, "highest_NQR_line_MHz": 0.123}, "O6": {"Vzz_1e21_V_per_m2": 1.87, "asymmetry": 0.62, "isotope": "17O", "quadrupole_coupling_size_MHz": 1.16, "highest_NQR_line_MHz": 0.327}, "O7": {"Vzz_1e21_V_per_m2": 1.56, "asymmetry": 0.96, "isotope": "17O", "quadrupole_coupling_size_MHz": 0.968, "highest_NQR_line_MHz": 0.258}, "O8": {"Vzz_1e21_V_per_m2": 2.75, "asymmetry": 0.17, "isotope": "17O", "quadrupole_coupling_size_MHz": 1.7, "highest_NQR_line_MHz": 0.507}, "O9": {"Vzz_1e21_V_per_m2": -2.3, "asymmetry": 0.71, "isotope": "17O", "quadrupole_coupling_size_MHz": 1.42, "highest_NQR_line_MHz": 0.395}, "O10": {"Vzz_1e21_V_per_m2": 0.93, "asymmetry": 0.62, "isotope": "17O", "quadrupole_coupling_size_MHz": 0.578, "highest_NQR_line_MHz": 0.163}, "O11": {"Vzz_1e21_V_per_m2": 0.94, "asymmetry": 0.95, "isotope": "17O", "quadrupole_coupling_size_MHz": 0.583, "highest_NQR_line_MHz": 0.155}, "O12": {"Vzz_1e21_V_per_m2": 2.25, "asymmetry": 0.48, "isotope": "17O", "quadrupole_coupling_size_MHz": 1.39, "highest_NQR_line_MHz": 0.4}, "O13": {"Vzz_1e21_V_per_m2": -2.02, "asymmetry": 0.64, "isotope": "17O", "quadrupole_coupling_size_MHz": 1.25, "highest_NQR_line_MHz": 0.35}, "O14": {"Vzz_1e21_V_per_m2": -0.96, "asymmetry": 0.51, "isotope": "17O", "quadrupole_coupling_size_MHz": 0.592, "highest_NQR_line_MHz": 0.17}}}, "structure": {"cell": {"a": 7.671, "b": 5.488, "c": 13.108, "beta": 98.49}, "sites": [["Nd", "2a", 0.1453, 0, 0.0718], ["Nd", "2a", 0.2293, 0.5975, 0.4106], ["Nd", "2a", 0.2815, 0.1091, 0.6211], ["Nd", "2a", 0.3509, 0.5688, 0.8826], ["Ti", "2a", 0.0315, 0.5936, 0.6197], ["Ti", "2a", 0.0728, 0.0679, 0.8204], ["Ti", "2a", 0.4144, 0.5601, 0.1743], ["Ti", "2a", 0.4719, 0.0953, 0.3777], ["O", "2a", 0.0224, 0.9109, 0.6831], ["O", "2a", 0.0431, 0.3355, 0.5196], ["O", "2a", 0.0781, 0.8008, 0.9058], ["O", "2a", 0.1164, 0.3984, 0.7276], ["O", "2a", 0.1301, 0.2849, 0.9286], ["O", "2a", 0.174, 0.6607, 0.195], ["O", "2a", 0.2228, 0.0422, 0.3908], ["O", "2a", 0.2729, 0.6843, 0.5921], ["O", "2a", 0.3272, 0.0033, 0.8062], ["O", "2a", 0.3734, 0.2776, 0.1116], ["O", "2a", 0.4094, 0.7684, 0.0587], ["O", "2a", 0.4326, 0.4148, 0.3186], ["O", "2a", 0.4673, 0.3363, 0.5214], ["O", "2a", 0.4972, 0.4025, 0.7305]], "relaxed_in": "r²SCAN", "starting_structure": "a measured one from the Crystallography Open Database"}, "ground_state": {"method": "r²SCAN", "program": "our DFT code", "energy_above_hull_meV_per_atom": 0, "magnetic_order_without_4f_moments": "none"}, "notes_on_the_results": {"notes": ["In 10²¹ V/m², Vzz comes out as +20.5 (asymmetry 0.41) at Nd1, +11.9 (asymmetry 0.74) at Nd2, +12.3 (asymmetry 0.51) at Nd3 and −15.3 (asymmetry 0.74) at Nd4. That isn't given as a value, since the 4f electrons are frozen as a round shell, which leaves out their own gradient.", "Where the asymmetry is near 1, Vzz's sign and axis say little."]}, "run_times": {"this_property": ["Our DFT code, r²SCAN single point with electric field gradients (44 atoms, 80 k-points): 55 s on 16 vCPUs (AMD EPYC)."]}}